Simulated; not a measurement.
{"formula": "C9H10NO12Tb", "space_group": "P-1", "property": "band gap under pressure", "method": {"name": "r²SCAN+rVV10, from cells of slightly less and more volume with the shape and atoms relaxed, at 0 K", "program": "our DFT code", "known_error": "In our tests of r²SCAN on nine mostly stiff crystals without moments, the gap's dE/d ln V was on average 1.0 eV from the measured one and its dE/dP 7 meV per GPa, though a soft crystal's error per GPa can be many times that; none of those tests used our PAW files with 4f in the core."}, "notes": ["Its molecules, chains or layers are only weakly bound to one another, so the modulus, and any slope per GPa, is rough.", "With 4f held in the core, the band edges are those of the other electrons, and the real crystal may have a 4f level between them.", "The remaining notes are on the crystal's structure and ground state.", "Tb is calculated as trivalent, with its 4f electrons held in the core, so their moment and levels are left out. Its PAW file is pslibrary's, regenerated with an added f projector that was set by agreement with VASP.", "Tb's filled 4f level can really lie above the anions' bands, and narrow the gap greatly.", "The gap in r²SCAN+rVV10 is usually too narrow, unless a real 4f level lies inside it."], "caution": "Some of these results are doubtful; see the notes after them.", "values": {"gap_slope_with_pressure_meV_per_GPa": -15.4, "gap_slope_with_log_volume_eV": 0.38, "least_direct_gap_slope_with_log_volume_eV": 0.33, "hydrostatic_bulk_modulus_GPa": 24.7}, "structure": {"cell": {"a": 8.632, "b": 8.814, "c": 9.268, "alpha": 77.37, "beta": 81.16, "gamma": 70.31}, "sites": [["N", "2i", 0.0669, 0.2296, 0.4582], ["H", "2i", 0.2028, 0.6148, 0.0032], ["H", "2i", 0.178, 0.9822, 0.9205], ["H", "2i", 0.2205, 1.0382, 0.0574], ["H", "2i", 0.2439, 0.4666, 0.8322], ["H", "2i", 0.372, 0.6745, 0.3458], ["H", "2i", 0.407, 0.3254, 0.0095], ["H", "2i", 0.3572, 0.5771, 0.8141], ["H", "2i", 0.401, 0.0713, 0.8387], ["H", "2i", 0.4326, 0.1671, 0.6793], ["H", "2i", 0.4431, 0.8433, 0.9626], ["Tb", "2i", 0.354, 0.165, 0.3301], ["C", "2i", 0.009, 0.1154, 0.2699], ["C", "2i", 0.0313, 0.299, 0.5776], ["C", "2i", 0.049, 0.8053, 0.595], ["C", "2i", 0.1254, 0.6658, 0.3467], ["C", "2i", 0.1663, 0.5844, 0.2139], ["C", "2i", 0.1714, 0.3354, 0.6248], ["C", "2i", 0.2102, 0.7712, 0.5285], ["C", "2i", 0.2482, 0.7011, 0.4014], ["C", "2i", 0.3431, 0.8086, 0.587], ["O", "2i", 0.0898, 0.927, 0.7821], ["O", "2i", 0.1427, 0.4014, 0.7354], ["O", "2i", 0.1552, 0.6824, 0.0873], ["O", "2i", 0.1601, 0.0985, 0.2234], ["O", "2i", 0.219, 0.4344, 0.2286], ["O", "2i", 0.2652, 1.0016, 0.962], ["O", "2i", 0.3023, 0.51, 0.8897], ["O", "2i", 0.3085, 0.2931, 0.5464], ["O", "2i", 0.3729, 0.9412, 0.5316], ["O", "2i", 0.4326, 0.7027, 0.6797], ["O", "2i", 0.4473, 0.2213, 0.0769], ["O", "2i", 0.4885, 0.0799, 0.7574]], "relaxed_in": "r²SCAN+rVV10", "starting_structure": "a measured one from the Crystallography Open Database"}, "ground_state": {"method": "r²SCAN+rVV10", "program": "our DFT code", "energy_above_hull_meV_per_atom": 101, "band_gap_eV": 3.49, "magnetic_order_without_4f_moments": "none"}, "notes_on_the_results": {"notes": ["With 2% less and more volume (steps of 0.02 in ln V), and the shape and atoms relaxed, the pressure changes by +0.52 and −0.47 GPa, which is a bulk modulus of 24.7 GPa. Each 1% of volume changes a by 0.16%, b by 0.61% and c by 0.07%, and the angles too.", "The r²SCAN+rVV10 gap changes by −8 meV when squeezed and by +7 meV when stretched, so dE/d ln V is 0.38 eV and dE/dP is −15.4 meV per GPa.", "The least direct gap changes by −6 meV when squeezed and by +7 meV when stretched, so its dE/d ln V is 0.33 eV and its dE/dP is −13.2 meV per GPa.", "A slope of under 1 eV in the volume is within the method's error, so even its sign is unsure."]}, "run_times": {"this_property": ["Our DFT code, r²SCAN+rVV10 relaxation in a fixed cell, 11 runs (66 atoms, 64 k-points): from 43 s (5 steps) to 3.9 min (9 steps) on 16 vCPUs, summing to 24 min.", "Our DFT code, r²SCAN+rVV10 single point with band energies, 3 runs (66 atoms, 18 k-points): from 17 s (bands at 64 k-points) to 40 s (bands at 65 k-points) on 16 vCPUs, summing to 87 s.", "Together these used 6.7 vCPU-hours."]}}